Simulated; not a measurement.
{"formula": "GdMoO5", "space_group": "P2_1/c", "property": "electronic permittivity and Born charges", "method": {"name": "HSE06 perturbation theory, with the ions held, on the structure from r²SCAN, in its magnetic order", "program": "dft", "known_error": "In our tests of HSE06 on 15 magnetic insulators, beside four in which it gave no value or didn't finish, the electronic permittivity was typically 6% from the measured one, and no crystal's mean error was much over 10%, except in two compounds of Eu, whose values were 20 and 51% too high."}, "notes": ["The indices and the reflectance, at normal incidence, hold well below the gap and above the vibrations, and the polarisability is by Clausius and Mossotti's relation. A single permittivity is a mean over directions, and the single index and the reflectance follow from the mean electronic permittivity. The principal indices are listed lowest first, and the birefringence is their spread.", "Tensors have x along a and y in the plane of a and b, and a Born tensor is that of the atom at its site's listed position, with a row for each direction of the field. An element's sites are numbered in the structure's order.", "The structure's stability wasn't tested in HSE06.", "The remaining notes are on the crystal's structure and ground state.", "The gap in r²SCAN is typically 20 to 30% too narrow, by our tests.", "r²SCAN can choose the wrong magnetic order, or give one to a crystal that really has none."], "caution": "The crystal's structure or ground state is in some doubt; see the notes after the results.", "structure": {"cell": {"a": 5.324, "b": 12.596, "c": 6.927, "beta": 116.42}, "sites": [["Gd", "4e", 0.1575, 0.0612, 0.2839], ["Mo", "4e", 0.4176, 0.1361, 0.8554], ["O", "4e", 0.0455, 0.5549, 0.9884], ["O", "4e", 0.2101, 0.0578, 0.9551], ["O", "4e", 0.2693, 0.6596, 0.419], ["O", "4e", 0.2722, 0.2389, 0.2659], ["O", "4e", 0.4845, 0.5771, 0.8392]], "relaxed_in": "r²SCAN", "starting_structure": "a calculated one from the Alexandria database"}, "values": {"electronic_permittivity": 3.48, "refractive_index": 1.87, "principal_refractive_indices": [1.844, 1.869, 1.886], "birefringence": 0.042, "reflectance_below_the_gap": 0.091, "electronic_polarisability_Å3_per_formula_unit": 11.2, "electronic_permittivity_tensor": [[3.44, 0, -0.07], [0, 3.49, 0], [-0.07, 0, 3.51]], "born_charges_e": [{"site": "Gd", "mean": 4.42, "tensor": [[4.56, 0.06, -0.42], [0.63, 4.24, -0.29], [-0.24, -0.23, 4.45]]}, {"site": "Mo", "mean": 4.63, "tensor": [[4.41, -0.03, 0.02], [-0.14, 4.72, -0.05], [-0.06, -0.22, 4.78]]}, {"site": "O1", "mean": -1.32, "tensor": [[-1.45, 0.4, 0.36], [0.49, -0.89, -0.14], [0.39, -0.11, -1.63]]}, {"site": "O2", "mean": -2.15, "tensor": [[-2.71, -1.07, 0.75], [-1.19, -1.9, 0.23], [0.77, 0.42, -1.83]]}, {"site": "O3", "mean": -1.65, "tensor": [[-1.76, -0.07, -1.33], [0.02, -0.85, 0.09], [-1.41, -0.09, -2.34]]}, {"site": "O4", "mean": -1.9, "tensor": [[-0.95, -1.08, -0.19], [-0.92, -3.78, -0.63], [-0.25, -0.83, -0.98]]}, {"site": "O5", "mean": -2.03, "tensor": [[-2.11, -1.1, 0.81], [-0.9, -1.54, 0.69], [0.8, 0.73, -2.44]]}]}, "ground_state": {"method": "r²SCAN", "program": "dft", "energy_above_hull_meV_per_atom": 53, "magnetic_order": "antiferromagnetic", "kind_of_order_is_decided_in_this_method": false}, "notes_on_the_results": {"notes": ["The remaining notes are on the crystal's structure and ground state.", "The magnetic order is undecided, since the lowest states are too close to rank with confidence."]}, "run_times": {"this_property": ["HSE06 single point (28 atoms, 12 k-points, spin-polarised): 1.8 min on 16 vCPUs (AMD EPYC).", "HSE06 DFPT permittivity and Born charges with their ground state (28 atoms, 12 k-points, spin-polarised): 20 min on 32 vCPUs (AMD EPYC).", "Together these used 11 vCPU-hours."]}}